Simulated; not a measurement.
{"formula": "CaIrO3", "space_group": "R-3", "property": "plasma frequency and Fermi velocity", "method": {"name": "r²SCAN", "program": "The DFT code and BoltzTraP2 26.3.1", "known_error": "In our tests on 28 metals, its plasma frequencies missed the measured ones by 13% in the median and were mostly too high, most of all in the magnets Fe and FeSn, at 1.7 and 2.6 times the measured."}, "notes": ["BoltzTraP2 interpolated the bands from 3282 irreducible k-points. The sums over the Fermi surface are at 300 K, without spin–orbit coupling. The plasma frequency is Drude's, unscreened. All electrons are taken to have one mean free path λ, which isn't calculated. Correlations that make electrons heavier are left out.", "These are the figures of the magnetic order that is given, and can change much with that order.", "The remaining notes are on the crystal's structure and ground state.", "Without a U, r²SCAN can turn an insulating oxide or halide with moments into a metal.", "The magnetic orders were compared without spin–orbit coupling, which is strong on Ir, and can change which is lowest.", "r²SCAN can give a metal moments that are too large, or that the real one lacks, and can choose the wrong order."], "caution": "Some of these results are doubtful; see the notes after them.", "values": {"plasma_frequency_eV": 0.49, "rms_fermi_velocity_1e5_m_per_s": 1.5, "resistivity_times_mean_free_path_1e-16_ohm_m2": 315, "lowest_plasma_frequency_eV": 0.1, "highest_plasma_frequency_eV": 0.6, "resistivity_times_mean_free_path_along_best_axis_1e-16_ohm_m2": 213, "resistivity_times_mean_free_path_along_worst_axis_1e-16_ohm_m2": null}, "structure": {"cell": {"a": 5.456, "c": 14.7}, "sites": [["Ca", "6c", 0, 0, 0.1366], ["Ir", "6c", 0, 0, 0.3386], ["O", "18f", 0.014, 0.384, 0.9271]], "relaxed_in": "r²SCAN", "starting_structure": "a calculated one from the Open Quantum Materials Database"}, "ground_state": {"method": "r²SCAN", "program": "dft", "energy_above_hull_meV_per_atom": 110, "magnetic_order": "antiferromagnetic", "kind_of_order_is_decided_in_this_method": false}, "notes_on_the_results": {"notes": ["The plasma frequency is 0.60 eV in the ab plane and 0.10 along c, with a root mean square of 0.49. On their own k-mesh, these sums have 0.052 states per eV and atom at the Fermi level.", "The resistivity times λ is 213 × 10⁻¹⁶ Ω m² in the ab plane and 7800 along c, with a harmonic mean of 315. A product of over 999 isn't given as a value, since it is only rough, and the k-mesh's noise can make it far too low.", "A plasma frequency under 0.2 eV may be mostly the k-mesh's noise.", "In this method it has few carriers, whose number rests on a slight overlap of the bands, so these figures are only rough.", "The remaining notes are on the crystal's structure and ground state.", "The crystal lies 110 meV per atom above another structure of this formula, a measured one (COD 9010357) in space group Cmcm.", "The magnetic order is undecided, since the lowest states are too close to rank with confidence.", "The Ir ions lie on a symmetry axis and, by a rough count from the net moment, may have their d level partly filled, and no run started from a Jahn–Teller distortion that alternates from ion to ion. So r²SCAN could have missed a gap that needs such a distortion, or an order of the orbitals or charges.", "Spin–orbit coupling takes the ground state's density of states at the Fermi level from 0.08 to 0.19 per eV per atom."]}, "run_times": {"this_property": ["r²SCAN single point with band energies, 14 runs (20 atoms, 392 k-points, spin-polarised): from 15 s (bands at 58 k-points) to 68 s (bands at 656 k-points) on 16 vCPUs (AMD EPYC), summing to 12 min.", "BoltzTraP2, band interpolation and Boltzmann transport, 4 runs (20 atoms): from 3 s (10 bands, 58 irreducible k-points) to 10 s (12 bands, 1,158 irreducible k-points) on 4 vCPUs (AMD EPYC), summing to 22 s.", "BoltzTraP2, band interpolation and Boltzmann transport (20 atoms, 12 bands, 3,282 irreducible k-points): 38 s on 32 vCPUs (AMD EPYC).", "Together these used 3.5 vCPU-hours."]}}